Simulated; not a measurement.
{"formula": "Ti4VH10", "space_group": "I4/m", "property": "optical response and colour of a metal", "method": {"name": "r²SCAN", "program": "dft", "known_error": "In our tests on 21 metals, its reflectance near 633 nm missed the measured one by 4 percentage points in the median, but by 19 to 28 in copper, TiN and AuAl₂, and in an earlier test by 38 in VN."}, "notes": ["The spectrum is that of independent particles, without local fields or spin–orbit coupling. The free electrons' damping isn't calculated, but taken as 0.1 eV. The transitions between bands are smeared by 0.1 eV, and their lifetimes, which would smooth peaks and dips, are left out.", "A reflectance is a flat surface's at normal incidence, and the colour is that of its mirror reflection in daylight. They and ε are means over polarisations. The film is free-standing and has that mean ε, and the sunlight is AM1.5G. The sphere is far smaller than the wavelength, and a value for a range is a mean over photon energy.", "These are the figures of the magnetic order that is given, and can change much with that order. The plasma energy and colour can be far off if the moments are false.", "The lowest plasmon is taken as the first energy at which ε₁ rises through zero with an ε₂ under 2, or under 5 if that zero is sharp. The strongest peak of energy loss can lie far higher. Over 8 eV ε₁ often grazes zero, so the plasmon can be many eV wide, and another zero could have counted. Its energy hasn't been tested against measurement.", "The remaining notes are on the crystal's structure and ground state.", "r²SCAN can give a metal moments that are too large, or that the real one lacks, and can choose the wrong order."], "values": {"unscreened_plasma_energy_of_free_electrons_eV": 2.72, "least_unscreened_plasma_energy_over_polarisations_eV": 2.62, "polarisation_of_plasmon_and_onset": "none, as they are those of the mean ε", "lowest_plasmon_eV": 12.57, "interband_onset_eV": null, "reflectance_percent": {"450 nm": 47, "550 nm": 52, "633 nm": 56, "650 nm": 57}, "permittivity_at_633_nm": {"ε1": -3.6, "ε2": 18}, "interband_ε2": {"0.5 eV": 55, "0.75 eV": 41, "1 eV": 30, "1.25 eV": 28, "1.5 eV": 23, "2 eV": 17, "3 eV": 10, "5 eV": 4.1}, "plasmonic_quality_−ε1/ε2_at_633_nm": 0.2, "colour_CIELAB": {"L*": 78, "a*": 1, "b*": 5, "C*": 5}, "sunlight_absorbed_by_an_opaque_piece_percent": 44, "daylight_through_a_10_nm_film_percent": 29, "width_of_hyperbolic_range_eV": 0.0, "absorption_of_a_small_sphere_in_water_um2_per_um3": {"400 to 700 nm": 20, "700 to 1350 nm": 5.6}, "mean_interband_ε2_from_800_to_2500_nm": 34}, "structure": {"cell": {"a": 6.94, "c": 4.364}, "sites": [["Ti", "8h", 0.2009, 0.3981, 0], ["V", "2a", 0, 0, 0], ["H", "4d", 0, 0.5, 0.25], ["H", "16i", 0.0978, 0.197, 0.2468]], "relaxed_in": "r²SCAN", "starting_structure": "a calculated one from the Alexandria database"}, "ground_state": {"method": "r²SCAN", "program": "dft", "energy_above_hull_meV_per_atom": 10, "magnetic_order": "ferromagnetic"}, "notes_on_the_results": {"notes": ["The free electrons' plasma energy is 2.72 eV (2.8 across c and 2.6 along c). The mean ε₁ first rises through zero at 1.04 eV, but with an ε₂ of 30 that is too damped to count as a plasmon. The lowest zero that is sharp, or has little loss, is the plasmon at 12.57 eV.", "The mean ε₂ of the transitions between bands is already over 1 at 0.3 eV, the lowest energy that is looked at, so no onset is given. A clear window, in which it stays under 1 just above the plasmon, is looked for only where the plasmon lies under 5 eV.", "Between 0.5 and 5 eV, a small sphere of it in water absorbs with its most prominent peak at 4.58 eV, where its cross-section for each volume is 70 μm² per μm³ and ε is −0.26 + 4.7i. The sphere's plasmon needs ε₁ near −3.5 and a small ε₂.", "From 0.80 eV to 1.32 eV, ε₁ is negative for one polarisation and positive for another, and that is the widest of several such stretches. But to count as hyperbolic it has to be larger in size than ε₂ in both, and no such range is 0.05 eV wide. Within that stretch it comes nearest at 0.99 eV, where ε is −2.9 + 31i across c and 3.0 + 32i along c."]}, "run_times": {"this_property": ["r²SCAN single point with independent-particle optics (15 atoms, 1,280 k-points, 640-point k-mesh for the optics, 105 bands, k·p interpolation between the k-points, spin-polarised): 86 s on 16 vCPUs (Intel Xeon)."]}}